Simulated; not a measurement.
{"formula": "Rb2Cu2PdBr6", "space_group": "C2/m", "property": "band gap", "method": {"name": "HSE06, without phonons or spin–orbit coupling, but for the values that name the coupling", "program": "dft", "known_error": "In our tests on nine compounds of Pd, Pt or Ir without moments, none an oxide, fluoride or chloride, HSE06 missed the measured gap by 0.3 eV on average, either way."}, "notes": ["Coordinates of k are in the reciprocal axes of the conventional cell.", "The remaining notes are on the crystal's structure and ground state.", "r²SCAN binds monovalent Cu in halides too weakly against divalent Cu and the metal, by 0.3 to 0.5 eV for each Cu atom in our tests against measurement. So it makes the real CuCl, CuBr and CuI unstable, and halides with less Cu too stable."], "values": {"band_gap_eV": 1.66, "gap_type": "indirect", "valence_top_at": "zone-boundary point k = (0, 0, 0.5)", "conduction_bottom_at": "zone-boundary point k = (0.5, 0.5, −0.5)", "least_direct_gap_eV": 1.81, "least_direct_gap_at": "zone-boundary point k = (0.5, 0.5, −0.5)", "band_gap_with_spin_orbit_eV": 1.66}, "structure": {"cell": {"a": 14.346, "b": 7.2, "c": 6.079, "beta": 97.58}, "sites": [["Rb", "4i", 0.1993, 0, 0.7225], ["Cu", "4i", 0.4776, 0, 0.2737], ["Pd", "2a", 0, 0, 0], ["Br", "4i", 0.3144, 0, 0.2509], ["Br", "8j", 0.0758, 0.2375, 0.254]], "relaxed_in": "r²SCAN+rVV10", "starting_structure": "a calculated one from the Alexandria database"}, "ground_state": {"method": "r²SCAN+rVV10", "program": "dft", "energy_above_hull_meV_per_atom": 16, "band_gap_eV": 0.66, "magnetic_order": "none"}, "notes_on_the_results": {"notes": ["Spin–orbit coupling doesn't change the gap in r²SCAN on this structure, and so is taken not to change HSE06's."]}, "run_times": {"this_property": ["HSE06 single point with band energies (11 atoms, 48 k-points, bands at 4 k-points): 49 s on 16 vCPUs (Intel Xeon).", "r²SCAN single point, 2 runs (11 atoms): 12 s (32 k-points) and 34 s (147 k-points) on 4 vCPUs (Intel Xeon).", "r²SCAN single point with band energies (11 atoms, 80 k-points, bands at 116 k-points): 15 s on 16 vCPUs (Intel Xeon).", "r²SCAN single point with band energies (11 atoms, 80 k-points, bands at 21 k-points): 21 s on 4 vCPUs (Intel Xeon).", "r²SCAN+SOC single point with band energies (11 atoms, 48 k-points, with a search for the band edges over many further k-points): 37 s on 16 vCPUs (Intel Xeon).", "Together these used 31 vCPU-minutes.", "Of these, the runs added for a study of the band edges with spin–orbit coupling (methods run: r²SCAN, r²SCAN+SOC) used 18 vCPU-minutes.", "A calculation may also rest on runs that weren't added for it."]}}